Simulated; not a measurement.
{"formula": "Rb3Ce2USe6", "space_group": "C2/m", "property": "a calculation that gave no result", "of": {"calculation": "a fit to the energies of spin orders", "settings": {"transition": "Curie"}}, "method": {"name": "a fit to the energies of spin orders, for the crystal as relaxed in r²SCAN+rVV10", "program": "The DFT code for the ground state"}, "notes": ["The remaining notes are on the crystal's structure and ground state.", "r²SCAN leaves the 4f electron of trivalent Ce at the Fermi level, which can make an insulator a metal. A partly filled 4f shell has several states in r²SCAN, and a calculation can end in one that is up to 0.1 eV per atom above the lowest.", "A partly filled 5f shell has several states in r²SCAN, and a calculation can end in one that is up to 0.1 eV per atom above the lowest, with another gap and another ranking of the magnetic orders.", "The ground state's moments on uranium are the spins alone, without the orbital moments that spin–orbit coupling brings. The real moments on uranium, and their order, may be quite different, or they may vanish.", "r²SCAN puts the filled 5f levels of uranium too high and the empty ones too low, so the real gap may be much wider than r²SCAN's.", "r²SCAN+rVV10 can choose the wrong magnetic order, or give one to a crystal that really has none."], "caution": "Some of these results are doubtful; see the notes after them.", "structure": {"cell": {"a": 7.581, "b": 13.131, "c": 8.284, "beta": 107.76}, "sites": [["Rb", "2a", 0, 0, 0], ["Rb", "4g", 0, 0.3325, 0], ["Ce", "4h", 0, 0.1666, 0.5], ["U", "2d", 0, 0.5, 0.5], ["Se", "4i", 0.237, 0, 0.703], ["Se", "8j", 0.2329, 0.3347, 0.7027]], "relaxed_in": "r²SCAN+rVV10", "starting_structure": "a calculated one from the Alexandria database"}, "ground_state": {"method": "r²SCAN+rVV10", "program": "dft", "energy_above_hull_meV_per_atom": 0, "magnetic_order": "ferromagnetic", "kind_of_order_is_decided_in_this_method": false}, "notes_on_the_results": {"notes": ["Those differ slightly, which adds to the error of any difference between the runs, and can by itself fail a check.", "The script that sets up and analyses its runs stopped with an error, which tells nothing about the crystal or the program.", "The remaining notes are on the crystal's structure and ground state.", "The magnetic order is undecided, since the lowest states are too close to rank with confidence.", "The gap depends on the order: in r²SCAN+rVV10 and on the same k-points, another state, with opposed spins and no net moment, has a gap that is 0.05 eV wider."]}, "run_times": {"this_calculation": ["r²SCAN+rVV10 single point, 7 runs (24 atoms, spin-polarised): from 1.8 min to 4.3 min (both of those: 32 k-points) on 16 vCPUs (Intel Xeon), summing to 20 min.", "r²SCAN+rVV10 single point, 17 runs (spin-polarised): from 5.2 min (12 atoms, 48 k-points) to 47 min (24 atoms, 30 k-points) on 16 vCPUs (Intel Xeon), summing to 5.4 h.", "r²SCAN+rVV10 single point, with its SCF unconverged (24 atoms, 24 k-points, spin-polarised): 7.3 min on 16 vCPUs (Intel Xeon).", "UppASD, classical Heisenberg Monte Carlo temperature scan with the model's ground state, unfinished (3 spins and 6 couplings per cell, supercells of some thousands of spins): 35 s on 16 vCPUs (Intel Xeon).", "Together these used 94 vCPU-hours."]}}